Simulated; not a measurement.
{"formula": "Ag4Zn", "space_group": "Immm", "property": "plasma frequency and Fermi velocity", "method": {"name": "r²SCAN", "program": "The DFT code and BoltzTraP2 26.3.1", "known_error": "In our tests on 28 metals, its plasma frequencies missed the measured ones by 13% in the median and were mostly too high, most of all in the magnets Fe and FeSn, at 1.7 and 2.6 times the measured."}, "notes": ["BoltzTraP2 interpolated the bands from 420 irreducible k-points. The sums over the Fermi surface are at 300 K, without spin–orbit coupling. The plasma frequency is Drude's, unscreened. All electrons are taken to have one mean free path λ, which isn't calculated. Correlations that make electrons heavier are left out."], "values": {"plasma_frequency_eV": 8.56, "rms_fermi_velocity_1e5_m_per_s": 13.6, "resistivity_times_mean_free_path_1e-16_ohm_m2": 9.43, "lowest_plasma_frequency_eV": 8.43, "highest_plasma_frequency_eV": 8.81, "resistivity_times_mean_free_path_along_best_axis_1e-16_ohm_m2": 8.99, "resistivity_times_mean_free_path_along_worst_axis_1e-16_ohm_m2": 9.68}, "structure": {"cell": {"a": 2.899, "b": 3.946, "c": 14.548}, "sites": [["Ag", "4i", 0, 0, 0.1986], ["Ag", "4i", 0, 0, 0.4042], ["Zn", "2a", 0, 0, 0]], "relaxed_in": "r²SCAN", "starting_structure": "a calculated one from the Alexandria database"}, "ground_state": {"method": "r²SCAN", "program": "dft", "energy_above_hull_meV_per_atom": 17, "magnetic_order": "none"}, "notes_on_the_results": {"notes": ["The plasma frequency is 8.81 eV along b, 8.44 along c and 8.43 along a, with a root mean square of 8.56. On their own k-mesh, these sums have 0.25 states per eV and atom at the Fermi level.", "The resistivity times λ is 8.99 × 10⁻¹⁶ Ω m² along b, 9.67 along c and 9.68 along a, with a harmonic mean of 9.43."]}, "run_times": {"this_property": ["r²SCAN single point with band energies, 3 runs (5 atoms, 560 k-points): from 17 s (bands at 176 k-points) to 25 s (bands at 420 k-points) on 4 vCPUs (AMD EPYC), summing to 65 s.", "BoltzTraP2, band interpolation and Boltzmann transport, 2 runs (5 atoms, 4 bands): 11 s (176 irreducible k-points) and 12 s (420 irreducible k-points) on 4 vCPUs (AMD EPYC).", "Together these used 5.9 vCPU-minutes."]}}